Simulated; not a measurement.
{"formula": "CsPO2N2H4", "space_group": "P4_32_12", "property": "piezoelectric response", "method": {"name": "r²SCAN, from the Berry phases and stresses of strained cells, the Born charges and the vibrations at Γ, at 0 K", "program": "dft", "known_error": "In our tests of r²SCAN on three crystals like wurtzite, d₃₃ was 2 to 20% from the measured one, and a soft crystal's coefficients, or those whose electrons' and atoms' parts largely cancel, can be much further off."}, "notes": ["The H nuclei's zero-point motion is left out, and can change the response greatly where a hydrogen bond is short or a group of atoms turns easily.", "The coefficients are the independent ones of one domain, in Voigt's notation, with x along a and y in the plane of a and b. e is for a held strain, and d for a free crystal. Both change sign in the inverted crystal.", "The remaining notes are on the crystal's structure and ground state.", "The gap in r²SCAN is typically 20 to 30% too narrow, by our tests."], "caution": "Some of these results are doubtful; see the notes after them.", "values": {"largest_longitudinal_e_C_per_m2": 0.0, "largest_longitudinal_d_pC_per_N": 0.0, "largest_shear_d_pC_per_N": 2.7, "size_of_hydrostatic_d_pC_per_N": 0.0, "largest_longitudinal_g_mV_m_per_N": 0.0, "largest_thickness_coupling_k2_percent": 0.0, "largest_shear_thickness_coupling_k2_percent": 0.0, "largest_clamped_film_e31f_C_per_m2": 0.03, "largest_harvesting_figure_GPa": 0.02, "e_C_per_m2": {"e14": -0.03}, "d_pC_per_N": {"d14": -2.7}, "elastic_constants_GPa": {"C11": 37.8, "C12": 20.1, "C13": 12.1, "C33": 39.6, "C44": 10.3, "C66": 19.2}}, "structure": {"cell": {"a": 5.603, "c": 15.452}, "sites": [["Cs", "4a", 0.1421, 0.1421, 0], ["P", "4a", 0.6015, 0.6015, 0], ["O", "8b", 0.1354, 0.1458, 0.7931], ["N", "8b", 0.1344, 0.691, 0.1717], ["H", "8b", 0.0173, 0.3726, 0.441], ["H", "8b", 0.2139, 0.2177, 0.6136]], "relaxed_in": "r²SCAN", "starting_structure": "a calculated one from the Materials Project"}, "ground_state": {"method": "r²SCAN", "program": "dft", "energy_above_hull_meV_per_atom": 0, "magnetic_order": "none"}, "notes_on_the_results": {"notes": ["Its symmetry allows a shear response alone, and no longitudinal one. Of e₁₄, 0.00 comes from the electrons with the atoms held, and −0.03 from the atoms' shifts.", "A plate's most nearly longitudinal thickness vibration has a coupling k² of under 0.1%, however the plate is cut. A shear thickness vibration's k² is under 0.1% in any cut.", "In a film that its substrate holds in the plane, the transverse coefficient e₃₁,f, which is the charge on its faces for a stretch in the plane, is up to 0.03 C/m² in size, with the film's normal along (x, y, z) = (0.40, 0.90, 0.17). The harvesting figure e₃₁,f²/ε is under 0.1 GPa.", "The largest shear coefficient of any cut is 2.7 pC/N in size, with the field along any direction normal to c, and the shear in the plane normal to the field. The crystal isn't polar, so an equal pressure on all sides gives no polarisation.", "No total e here reaches 0.1 C/m², and two programs' values can differ by 0.02 C/m², so e and the figures that follow from it are rough."]}, "run_times": {"this_property": ["r²SCAN DFPT Γ-point phonons, permittivity and Born charges with their ground state (40 atoms, 16 k-points, further k-points of its own for the field's response): 2.2 min on 4 vCPUs (Intel Xeon 6975P-C).", "r²SCAN single point with Berry-phase polarisation (40 atoms, 50 k-points): 38 s on 4 vCPUs (Intel Xeon).", "r²SCAN single point with Berry-phase polarisation, 4 runs (40 atoms, 50 k-points): 15 to 32 s each on 16 vCPUs (Intel Xeon), summing to 87 s.", "Together these used 35 vCPU-minutes."]}}